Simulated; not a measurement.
{"formula": "YAgW2O8", "space_group": "P2/c", "property": "electric field gradients and quadrupole couplings", "method": {"name": "r²SCAN", "program": "dft", "known_error": "In our tests on 74 crystals, 83 quadrupole couplings of various elements lay typically 10% from the measured ones, and within 25% four times in five, though small ones can be far off."}, "notes": ["The gradients are for atoms at rest. Vzz is the tensor's principal value of largest size. A coupling is the size of eQVzz/h, for the isotope's tabulated quadrupole moment Q (Stone, IAEA, INDC(NDS)-0833, 2021). A site's number counts its element's sites in the structure's order.", "Spin–orbit coupling is left out, which can move the gradients at and beside W. In our tests it moved some heavy elements' by next to nothing, and Bi's in Bi₂Se₃ by over half.", "We haven't compared a gradient at W with measurement, so the known error doesn't cover it.", "The remaining notes are on the crystal's structure and ground state.", "r²SCAN puts Cu's and Ag's filled d levels too high, so such a compound's gap is typically 0.8 to 1.5 eV too narrow, and can close."], "caution": "Some of these results are doubtful; see the notes after them.", "structure": {"cell": {"a": 5.175, "b": 5.803, "c": 11.096, "beta": 113.39}, "sites": [["Ag", "2e", 0, 0.2076, 0.25], ["Y", "2f", 0.5, 0.7809, 0.25], ["W", "4g", 0.2597, 0.3188, 0.0094], ["O", "4g", 0.1349, 0.3917, 0.5932], ["O", "4g", 0.2492, 0.1105, 0.1241], ["O", "4g", 0.2879, 0.1309, 0.8873], ["O", "4g", 0.3814, 0.432, 0.3862]], "relaxed_in": "r²SCAN", "starting_structure": "a calculated one from the Materials Project"}, "values": {"sites": {"Ag": {"Vzz_1e21_V_per_m2": -3.83, "asymmetry": 0.9}, "Y": {"Vzz_1e21_V_per_m2": 7.86, "asymmetry": 0.66}, "W": {"Vzz_1e21_V_per_m2": -24.1, "asymmetry": 0.44}, "O1": {"Vzz_1e21_V_per_m2": 3.34, "asymmetry": 0.2, "Vzz_axis": "at 22° to its shortest bond (to W)", "isotope": "17O", "quadrupole_coupling_size_MHz": 2.07, "highest_NQR_line_MHz": 0.616}, "O2": {"Vzz_1e21_V_per_m2": 2.28, "asymmetry": 0.87, "Vzz_axis": "at 70° to its shortest bond (to W)", "isotope": "17O", "quadrupole_coupling_size_MHz": 1.41, "highest_NQR_line_MHz": 0.382}, "O3": {"Vzz_1e21_V_per_m2": -2.49, "asymmetry": 0.35, "Vzz_axis": "at 81° to its shortest bond (to W)", "isotope": "17O", "quadrupole_coupling_size_MHz": 1.54, "highest_NQR_line_MHz": 0.452}, "O4": {"Vzz_1e21_V_per_m2": 3.58, "asymmetry": 0.19, "Vzz_axis": "at 29° to its shortest bond (to W)", "isotope": "17O", "quadrupole_coupling_size_MHz": 2.21, "highest_NQR_line_MHz": 0.659}}}, "ground_state": {"method": "r²SCAN", "program": "dft", "energy_above_hull_meV_per_atom": 24, "magnetic_order": "none"}, "notes_on_the_results": {"notes": ["By Löwdin's projections, O1's p orbital along the axis of Vzz holds 1.61 electrons, and the two across it 1.69 each on average; O3's p orbital along the axis of Vzz holds 1.66 electrons, and the two across it 1.60 each on average; O4's p orbital along the axis of Vzz holds 1.59 electrons, and the two across it 1.69 each on average. These counts move charge from anions to cations, so they compare only between sites with like neighbours, and to about 0.03 electron. In our tests an imbalance of under 0.2 electron followed the gradient poorly.", "Where the asymmetry is near 1, Vzz's sign and axis say little.", "The remaining notes are on the crystal's structure and ground state.", "The crystal lies 24 meV per atom above another structure of this formula, one from the Materials Project in space group C2/m."]}, "run_times": {"this_property": ["r²SCAN single point with electric field gradients (24 atoms, 140 k-points): 15 s on 16 vCPUs (AMD EPYC).", "r²SCAN single point (24 atoms, 140 k-points): 20 s on 16 vCPUs (AMD EPYC).", "Together these used 9.3 vCPU-minutes."]}}